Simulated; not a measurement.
{"formula": "Ho5Ru19P12", "space_group": "P-62m", "property": "orbital make-up of the electronic states", "method": {"name": "r²SCAN, with Löwdin's projections of the states", "program": "our DFT code", "known_error": "In our tests on 61 crystals, our DFT code and VASP agreed within 0.05 eV on a centre and 1 point on a share nine times in ten, but another choice of orbitals often changes a share by 10 to 60% of itself, and typically moves a centre by 0.1 eV, or by 0.3 for an early metal's d and 0.7 for a metal's p."}, "notes": ["Our DFT code projects the states on free atoms' orbitals, made orthogonal by Löwdin's method, and our own script averages over energy, so counts and shares are approximate.", "A shell's centre is the mean energy of the middle 80% of its filled states, over all its element's atoms, and its marks are the means around their 10% and 90% points. Its count includes its share of the bonds, so a formally empty shell has one too.", "Energies are from the Fermi level, and states are counted down to −12 eV, or −17 for Ho 5d and P 3p. A shell may have gaps between its marks, so its centre is a mean and needn't be a level. Weight in a distant band can pull a mark far out, and the centre too.", "Densities of states are of both spins, and are converged to about 5%, except beside narrow peaks and in dips. Those at the Fermi level are averaged over about 0.1 eV, so beside a steep edge they take in its tail.", "The rest of the states lies in shells that aren't named, such as most elements' outer s, or in no orbital, as between the atoms. Most metals' empty p shells aren't projected on, so their neighbours' counts and shares take in part of that weight.", "The d shell of Ho is wide enough to take in part of the neighbours' states, so its weight in the filled states and at the Fermi level can be too high.", "The remaining notes are on the crystal's structure and ground state.", "Ho is calculated as trivalent, with its 4f electrons held in the core, so their moment and levels are left out. Its PAW file is pslibrary's, regenerated with an added f projector that was set by agreement with VASP."], "structure": {"cell": {"a": 12.425, "c": 3.954}, "sites": [["Ho", "2c", "1/3", "2/3", 0], ["Ho", "3g", 0.1835, 0, 0.5], ["Ru", "1a", 0, 0, 0], ["Ru", "3f", 0.5547, 0, 0], ["Ru", "3g", 0.7175, 0, 0.5], ["Ru", "6j", 0.1851, 0.808, 0], ["Ru", "6k", 0.1259, 0.4924, 0.5], ["P", "3f", 0.3729, 0, 0], ["P", "3f", 0.8154, 0, 0], ["P", "6k", 0.1716, 0.6942, 0.5]], "relaxed_in": "r²SCAN", "starting_structure": "a calculated one from the Materials Project"}, "values": {"filled_shells": {"Ho 5d": {"electrons_per_atom": 2.1, "centre_eV": -2.9, "lower_mark_eV": null, "upper_mark_eV": -0.5}, "Ru 4d": {"electrons_per_atom": 7.4, "centre_eV": -2.66, "lower_mark_eV": -5.8, "upper_mark_eV": -0.6}, "P 3p": {"electrons_per_atom": 3.3, "centre_eV": -5.14, "lower_mark_eV": -6.7, "upper_mark_eV": -2.1}}, "states_at_the_fermi_level_per_eV_per_atom": 0.41, "mean_states_per_eV_per_atom_in_ranges_from_the_fermi_level": {"−1.5 to 0 eV": 0.99, "−0.3 to 0 eV": 0.66, "0 to 0.3 eV": 0.4, "0 to 1.5 eV": 0.36}, "shares_at_the_fermi_level_percent": {"Ru 4d": 71, "Ho 5d": 12, "P 3p": 10, "the rest": 7}, "states_at_the_fermi_level_per_eV_per_atom_of_its_element": {"Ho 5d": 0.35, "Ru 4d": 0.56, "P 3p": 0.12}}, "ground_state": {"method": "r²SCAN", "program": "our DFT code", "energy_above_hull_meV_per_atom": 0, "magnetic_order_without_4f_moments": "none"}, "notes_on_the_results": {"notes": ["Part of Ho 5d lies far down, among the s bands, which pull its lower mark down to −8.8 eV, so that isn't given as a value.", "Within 1.5 eV of the Fermi level the density of states, per eV and atom and averaged over about 0.1 eV, is highest (1.30) at the lower end of that range. Within 1.5 eV of the Fermi level it is lowest (0.20) at +0.75 eV."]}, "run_times": {"this_property": ["Our DFT code, r²SCAN single point with density of states (36 atoms, 144 k-points, 612-point k-mesh for the density of states): 3.3 min on 16 vCPUs (AMD EPYC)."]}}